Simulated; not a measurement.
{"formula": "Hf2PtAu3", "space_group": "P4mm", "property": "Bader charges", "method": {"name": "r²SCAN, with Bader's analysis of the density", "program": "our DFT code", "known_error": "In our tests on over 100 crystals, our DFT code's and VASP's mean charges of an element differed by 0.01 e in the median, and by about 0.3 e at most, in perchlorates, where our DFT code's match a calculation with all the electrons."}, "notes": ["Sites are numbered by element in the order of the structure's list, and are given only where an element's atoms differ by 0.05 e or more.", "A Bader charge is not an oxidation state: in a salt it's usually smaller, and in an alloy it also counts how the atoms share the space.", "Our own script averages the atoms' charges, and gives any maximum of the density on a bond between two like atoms of a non-metal or metalloid to those atoms.", "Electrons between the atoms, as in an electride, count as an atom's unless the density has a maximum there.", "The values leave out spin–orbit coupling."], "structure": {"cell": {"a": 3.529, "c": 8.669}, "sites": [["Hf", "1a", 0, 0, 0], ["Hf", "1b", 0.5, 0.5, 0.4863], ["Pt", "1a", 0, 0, 0.3343], ["Au", "1a", 0, 0, 0.6626], ["Au", "1b", 0.5, 0.5, 0.1612], ["Au", "1b", 0.5, 0.5, 0.8295]], "relaxed_in": "r²SCAN", "starting_structure": "a calculated one from the Open Quantum Materials Database"}, "values": {"mean_charges_e": {"Hf": 1.92, "Pt": -1.14, "Au": -0.9}, "charges_of_unlike_sites_e": {"Au1": -0.85, "Au2": -0.94, "Au3": -0.92}, "mean_basin_volumes_Å3": {"Hf": 12.6, "Pt": 20.9, "Au": 20.7}}, "ground_state": {"method": "r²SCAN", "program": "our DFT code", "energy_above_hull_meV_per_atom": 0, "magnetic_order": "none"}, "run_times": {"this_property": ["Our DFT code, r²SCAN single point with Bader charges (6 atoms, 784 k-points): 36 s on 4 vCPUs (AMD EPYC)."]}}